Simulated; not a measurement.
{"material": "amorphous Si₀.₈La₀.₂O₁.₆₃N₀.₁₈ on GaN", "family": "amorphous insulators on GaN and silicon carbide", "design": {"channel": "GaN", "host": "Si", "guest": "La", "share": 0.2, "nitrogen": 0.1}, "what": "one periodic stack of amorphous Si₀.₈La₀.₂O₁.₆₃N₀.₁₈ and GaN(0001), with two interfaces", "formula": "Ga120La8H18N128O73Si32", "method": "Quenched from the melt with the learned potential PET-MAD, and partly relaxed in r²SCAN with the channel's inner planes held. The barriers use this stack's line-up, HSE06 edges for the channel, and dielectric-dependent PBE0 edges for the vibrating glass. The channel is two mirrored halves, whose backs are capped with hydrogen and face each other across a gap.", "check_against_measurements": {"summary": "Barriers for holes were compared with 18 photoemission values from three groups, mostly of simple oxides on GaN. A change of insulator within one group's values was 0.63 eV off, against 1.03 eV for predicting no change, but among the metal oxides alone it was hardly better than predicting no change. Barriers for electrons failed the same check (1.6 eV off, no better than no change), and oxynitrides, the interface's own dipole and the other properties are unchecked.", "properties": {"barrier for holes": {"bar": "missed, with an error in a change of 0.63 eV, where 0.5 was allowed and predicting no change gives 1.03", "least_change_taken_as_resolved": "0.65 eV"}}, "failed": {"barrier for electrons": "an error in a change of 1.63 eV, against a bar of 0.50 and 1.60 for predicting no change"}}, "known_limit": "Against 12 measured cases on GaN and SiC, ten of this method's conduction edges were within about 0.8 eV, as often high as low. MgO's was about 3 eV too low, and that of an oxide of Al and Ti 1.5 eV too high. So a change in the barrier for electrons between insulators was no better than predicting none.", "caveats": ["By our own rule, a cell is partly crystallised if its cations' strongest Bragg peak is over half a perfect crystal's. Glassy ones have 0.15 to 0.4 of it, and some lie between.", "The hybrid's gaps of these glasses can miss those of real films by about 2 eV either way. Silica's is 9.9 eV against a measured 8.9 (Afanas'ev and Stesmans, 2000), and MgO's barriers on GaN are 2.3 eV for holes and 0.1 for electrons, against a measured 1.2 and 2.8 (Supardan and colleagues, 2019)."], "against_photoemission": "This very pair wasn't compared. In the check's SiO₂ on GaN, the barrier for holes is within 0.1 eV of the median of 2 series of measurements (whose values span 1.2 eV). Nitrogen moves the valence edge, and this design may miss by another amount.", "quench_ps": 13.8, "partly_crystallised": false, "strongest_bragg_peak_of_the_cations": 0.185, "barriers_ev": {"electrons": 3.578, "holes": 0.742}, "r2scan_gap_at_one_k_point_ev": 1.19, "largest_force_left_ev_angstrom": 0.083, "structure_from_learned_potential": {"lattice_angstrom": [[9.567, 5.524, 0.0], [-9.567, 5.524, 0.0], [0.0, 0.0, 47.683]], "sites_fractional": [["Ga", 0.0074, 0.5075, 0.5883], ["Ga", 0.1686, 0.8407, 0.5887], ["Ga", 0.0082, 0.009, 0.5906], ["Ga", 0.1638, 0.3398, 0.5879], ["Ga", 0.3352, 0.6715, 0.5872], ["Ga", 0.3345, 0.1711, 0.5859], ["Ga", 0.4981, 0.5015, 0.5875], ["Ga", 0.6695, 0.8378, 0.5814], ["Ga", 0.5067, 0.0056, 0.59], ["Ga", 0.6634, 0.3342, 0.5875], ["Ga", 0.8357, 0.6671, 0.589], ["Ga", 0.8336, 0.1718, 0.587], ["N", 0.1679, 0.6736, 0.5747], ["N", 0.3389, 0.0043, 0.5755], ["N", 0.168, 0.174, 0.5746], ["N", 0.3336, 0.5045, 0.5746], ["N", 0.5027, 0.8376, 0.5742], ["N", 0.4996, 0.3372, 0.573], ["N", 0.6689, 0.6689, 0.5756], ["N", 0.8395, 0.0035, 0.5752], ["N", 0.6667, 0.1703, 0.5741], ["N", 0.8361, 0.5002, 0.5757], ["N", 0.9991, 0.8382, 0.5758], ["N", 0.9975, 0.3387, 0.5738], ["Ga", 0.1661, 0.6674, 0.5338], ["Ga", 0.3346, 0.0003, 0.5342], ["Ga", 0.1665, 0.1677, 0.5338], ["Ga", 0.3332, 0.5001, 0.5338], ["Ga", 0.4989, 0.8342, 0.5331], ["Ga", 0.5, 0.3335, 0.533], ["Ga", 0.6671, 0.6652, 0.5334], ["Ga", 0.8364, 0.0021, 0.5334], ["Ga", 0.6661, 0.1669, 0.5338], ["Ga", 0.8339, 0.4993, 0.5342], ["Ga", 0.9999, 0.8343, 0.5346], ["Ga", 0.9997, 0.3344, 0.5334], ["N", 0.0, 0.5, 0.5205], ["N", 0.1667, 0.8333, 0.5205], ["N", 0.0, 0.0, 0.5205], ["N", 0.1667, 0.3333, 0.5205], ["N", 0.3333, 0.6667, 0.5205], ["N", 0.3333, 0.1667, 0.5205], ["N", 0.5, 0.5, 0.5205], ["N", 0.6667, 0.8333, 0.5205], ["N", 0.5, 0.0, 0.5205], ["N", 0.6667, 0.3333, 0.5205], ["N", 0.8333, 0.6667, 0.5205], ["N", 0.8333, 0.1667, 0.5205], ["Ga", 0.0, 0.5, 0.4795], ["Ga", 0.1667, 0.8333, 0.4795], ["Ga", 0.0, 0.0, 0.4795], ["Ga", 0.1667, 0.3333, 0.4795], ["Ga", 0.3333, 0.6667, 0.4795], ["Ga", 0.3333, 0.1667, 0.4795], ["Ga", 0.5, 0.5, 0.4795], ["Ga", 0.6667, 0.8333, 0.4795], ["Ga", 0.5, 0.0, 0.4795], ["Ga", 0.6667, 0.3333, 0.4795], ["Ga", 0.8333, 0.6667, 0.4795], ["Ga", 0.8333, 0.1667, 0.4795], ["N", 0.1667, 0.6667, 0.4661], ["N", 0.3333, 1.0, 0.4661], ["N", 0.1667, 0.1667, 0.4661], ["N", 0.3333, 0.5, 0.4661], ["N", 0.5, 0.8333, 0.4661], ["N", 0.5, 0.3333, 0.4661], ["N", 0.6667, 0.6667, 0.4661], ["N", 0.8333, 1.0, 0.4661], ["N", 0.6667, 0.1667, 0.4661], ["N", 0.8333, 0.5, 0.4661], ["N", 0.0, 0.8333, 0.4661], ["N", 1.0, 0.3333, 0.4661], ["Ga", 0.1667, 0.6667, 0.425], ["Ga", 0.3333, 1.0, 0.425], ["Ga", 0.1667, 0.1667, 0.425], ["Ga", 0.3333, 0.5, 0.425], ["Ga", 0.5, 0.8333, 0.425], ["Ga", 0.5, 0.3333, 0.425], ["Ga", 0.6667, 0.6667, 0.425], ["Ga", 0.8333, 1.0, 0.425], ["Ga", 0.6667, 0.1667, 0.425], ["Ga", 0.8333, 0.5, 0.425], ["Ga", 0.0, 0.8333, 0.425], ["Ga", 1.0, 0.3333, 0.425], ["N", 0.0, 0.5, 0.4116], ["N", 0.1667, 0.8333, 0.4116], ["N", 0.0, 0.0, 0.4116], ["N", 0.1667, 0.3333, 0.4116], ["N", 0.3333, 0.6667, 0.4116], ["N", 0.3333, 0.1667, 0.4116], ["N", 0.5, 0.5, 0.4116], ["N", 0.6667, 0.8333, 0.4116], ["N", 0.5, 0.0, 0.4116], ["N", 0.6667, 0.3333, 0.4116], ["N", 0.8333, 0.6667, 0.4116], ["N", 0.8333, 0.1667, 0.4116], ["Ga", 0.0, 0.5, 0.3705], ["Ga", 0.1667, 0.8333, 0.3705], ["Ga", 0.0, 0.0, 0.3705], ["Ga", 0.1667, 0.3333, 0.3705], ["Ga", 0.3333, 0.6667, 0.3705], ["Ga", 0.3333, 0.1667, 0.3705], ["Ga", 0.5, 0.5, 0.3705], ["Ga", 0.6667, 0.8333, 0.3705], ["Ga", 0.5, 0.0, 0.3705], ["Ga", 0.6667, 0.3333, 0.3705], ["Ga", 0.8333, 0.6667, 0.3705], ["Ga", 0.8333, 0.1667, 0.3705], ["N", 0.1667, 0.6667, 0.3571], ["N", 0.3333, 1.0, 0.3571], ["N", 0.1667, 0.1667, 0.3571], ["N", 0.3333, 0.5, 0.3571], ["N", 0.5, 0.8333, 0.3571], ["N", 0.5, 0.3333, 0.3571], ["N", 0.6667, 0.6667, 0.3571], ["N", 0.8333, 1.0, 0.3571], ["N", 0.6667, 0.1667, 0.3571], ["N", 0.8333, 0.5, 0.3571], ["N", 0.0, 0.8333, 0.3571], ["N", 1.0, 0.3333, 0.3571], ["H", 0.3333, 1.0, 0.3357], ["H", 0.1667, 0.1667, 0.3357], ["H", 0.3333, 0.5, 0.3357], ["H", 0.5, 0.8333, 0.3357], ["H", 0.6667, 0.6667, 0.3357], ["H", 0.6667, 0.1667, 0.3357], ["H", 0.8333, 0.5, 0.3357], ["H", 0.0, 0.8333, 0.3357], ["H", 1.0, 0.3333, 0.3357], ["Ga", 0.0003, 0.4976, 0.001], ["Ga", 0.1738, 0.839, 0.9982], ["Ga", 0.9987, 0.9981, 0.0007], ["Ga", 0.165, 0.331, 0.0003], ["Ga", 0.3324, 0.6633, 0.0008], ["Ga", 0.3321, 0.1653, 0.9997], ["Ga", 0.4992, 0.4974, 0.0024], ["Ga", 0.6683, 0.829, 0.0027], ["Ga", 0.5008, 0.9992, 0.0011], ["Ga", 0.6692, 0.3272, 0.9957], ["Ga", 0.8374, 0.6655, 0.0033], ["Ga", 0.8305, 0.1597, 0.0002], ["N", 0.1674, 0.6689, 0.013], ["N", 0.3357, 0.0016, 0.0139], ["N", 0.1653, 0.1657, 0.0134], ["N", 0.3327, 0.4978, 0.0143], ["N", 0.5, 0.8289, 0.0129], ["N", 0.5028, 0.3305, 0.0121], ["N", 0.6682, 0.664, 0.0151], ["N", 0.832, 0.995, 0.0151], ["N", 0.6672, 0.1654, 0.0142], ["N", 0.8327, 0.4949, 0.0131], ["N", 0.0051, 0.8338, 0.0132], ["N", 0.9969, 0.3291, 0.0135], ["Ga", 0.1666, 0.6677, 0.0542], ["Ga", 0.3335, 0.0003, 0.0545], ["Ga", 0.1668, 0.1668, 0.0544], ["Ga", 0.333, 0.4996, 0.055], ["Ga", 0.4999, 0.8331, 0.0547], ["Ga", 0.5012, 0.332, 0.0537], ["Ga", 0.6668, 0.6665, 0.0556], ["Ga", 0.8336, 0.0001, 0.0552], ["Ga", 0.6671, 0.1674, 0.0543], ["Ga", 0.8324, 0.4975, 0.0543], ["Ga", 0.0018, 0.8342, 0.0544], ["Ga", 0.9993, 0.3323, 0.0544], ["N", 0.0, 0.5, 0.0679], ["N", 0.1667, 0.8333, 0.0679], ["N", 0.0, 0.0, 0.0679], ["N", 0.1667, 0.3333, 0.0679], ["N", 0.3333, 0.6667, 0.0679], ["N", 0.3333, 0.1667, 0.0679], ["N", 0.5, 0.5, 0.0679], ["N", 0.6667, 0.8333, 0.0679], ["N", 0.5, 0.0, 0.0679], ["N", 0.6667, 0.3333, 0.0679], ["N", 0.8333, 0.6667, 0.0679], ["N", 0.8333, 0.1667, 0.0679], ["Ga", 0.0, 0.5, 0.1089], ["Ga", 0.1667, 0.8333, 0.1089], ["Ga", 0.0, 0.0, 0.1089], ["Ga", 0.1667, 0.3333, 0.1089], ["Ga", 0.3333, 0.6667, 0.1089], ["Ga", 0.3333, 0.1667, 0.1089], ["Ga", 0.5, 0.5, 0.1089], ["Ga", 0.6667, 0.8333, 0.1089], ["Ga", 0.5, 0.0, 0.1089], ["Ga", 0.6667, 0.3333, 0.1089], ["Ga", 0.8333, 0.6667, 0.1089], ["Ga", 0.8333, 0.1667, 0.1089], ["N", 0.1667, 0.6667, 0.1224], ["N", 0.3333, 1.0, 0.1224], ["N", 0.1667, 0.1667, 0.1224], ["N", 0.3333, 0.5, 0.1224], ["N", 0.5, 0.8333, 0.1224], ["N", 0.5, 0.3333, 0.1224], ["N", 0.6667, 0.6667, 0.1224], ["N", 0.8333, 1.0, 0.1224], ["N", 0.6667, 0.1667, 0.1224], ["N", 0.8333, 0.5, 0.1224], ["N", 0.0, 0.8333, 0.1224], ["N", 1.0, 0.3333, 0.1224], ["Ga", 0.1667, 0.6667, 0.1634], ["Ga", 0.3333, 1.0, 0.1634], ["Ga", 0.1667, 0.1667, 0.1634], ["Ga", 0.3333, 0.5, 0.1634], ["Ga", 0.5, 0.8333, 0.1634], ["Ga", 0.5, 0.3333, 0.1634], ["Ga", 0.6667, 0.6667, 0.1634], ["Ga", 0.8333, 1.0, 0.1634], ["Ga", 0.6667, 0.1667, 0.1634], ["Ga", 0.8333, 0.5, 0.1634], ["Ga", 0.0, 0.8333, 0.1634], ["Ga", 1.0, 0.3333, 0.1634], ["N", 0.0, 0.5, 0.1768], ["N", 0.1667, 0.8333, 0.1768], ["N", 0.0, 0.0, 0.1768], ["N", 0.1667, 0.3333, 0.1768], ["N", 0.3333, 0.6667, 0.1768], ["N", 0.3333, 0.1667, 0.1768], ["N", 0.5, 0.5, 0.1768], ["N", 0.6667, 0.8333, 0.1768], ["N", 0.5, 0.0, 0.1768], ["N", 0.6667, 0.3333, 0.1768], ["N", 0.8333, 0.6667, 0.1768], ["N", 0.8333, 0.1667, 0.1768], ["Ga", 0.0, 0.5, 0.2179], ["Ga", 0.1667, 0.8333, 0.2179], ["Ga", 0.0, 0.0, 0.2179], ["Ga", 0.1667, 0.3333, 0.2179], ["Ga", 0.3333, 0.6667, 0.2179], ["Ga", 0.3333, 0.1667, 0.2179], ["Ga", 0.5, 0.5, 0.2179], ["Ga", 0.6667, 0.8333, 0.2179], ["Ga", 0.5, 0.0, 0.2179], ["Ga", 0.6667, 0.3333, 0.2179], ["Ga", 0.8333, 0.6667, 0.2179], ["Ga", 0.8333, 0.1667, 0.2179], ["N", 0.1667, 0.6667, 0.2313], ["N", 0.3333, 1.0, 0.2313], ["N", 0.1667, 0.1667, 0.2313], ["N", 0.3333, 0.5, 0.2313], ["N", 0.5, 0.8333, 0.2313], ["N", 0.5, 0.3333, 0.2313], ["N", 0.6667, 0.6667, 0.2313], ["N", 0.8333, 1.0, 0.2313], ["N", 0.6667, 0.1667, 0.2313], ["N", 0.8333, 0.5, 0.2313], ["N", 0.0, 0.8333, 0.2313], ["N", 1.0, 0.3333, 0.2313], ["H", 0.3333, 1.0, 0.2527], ["H", 0.1667, 0.1667, 0.2527], ["H", 0.3333, 0.5, 0.2527], ["H", 0.5, 0.8333, 0.2527], ["H", 0.6667, 0.6667, 0.2527], ["H", 0.6667, 0.1667, 0.2527], ["H", 0.8333, 0.5, 0.2527], ["H", 0.0, 0.8333, 0.2527], ["H", 1.0, 0.3333, 0.2527], ["Si", 0.9391, 0.6438, 0.8602], ["Si", 0.4295, 0.768, 0.7585], ["Si", 0.6656, 0.8819, 0.8453], ["O", 0.1366, 0.9918, 0.9183], ["O", 0.961, 0.9875, 0.9631], ["Si", 0.1573, 0.8683, 0.6584], ["Si", 0.4806, 0.2126, 0.8483], ["O", 0.6213, 0.288, 0.8285], ["Si", 0.8995, 0.598, 0.7714], ["O", 0.1664, 0.51, 0.9168], ["O", 0.4955, 0.4784, 0.6253], ["O", 0.8549, 0.1735, 0.8772], ["O", 0.3232, 0.682, 0.7833], ["N", 0.1682, 0.9425, 0.729], ["Si", 0.6934, 0.4506, 0.8187], ["O", 0.0292, 0.5113, 0.9613], ["O", 0.4421, 0.6515, 0.7398], ["O", 0.3345, 0.6994, 0.6243], ["O", 0.8155, 0.3238, 0.7121], ["O", 0.3817, 0.0547, 0.7722], ["O", 0.5147, 0.0015, 0.9628], ["Si", 0.2426, 0.4523, 0.8941], ["O", 0.2441, 0.8486, 0.8057], ["O", 0.3549, 0.8407, 0.7414], ["O", 0.4788, 0.7787, 0.691], ["O", 0.0154, 0.7955, 0.8453], ["O", 0.612, 0.3126, 0.6245], ["O", 0.4156, 0.5642, 0.8981], ["O", 0.3103, 0.6447, 0.9614], ["O", 0.1674, 0.8889, 0.6251], ["O", 0.9995, 0.5343, 0.8645], ["Si", 0.1217, 0.3703, 0.6562], ["Si", 0.22, 0.6581, 0.6479], ["O", 0.2037, 0.5323, 0.6676], ["Si", 0.8351, 0.3223, 0.6793], ["O", 0.0621, 0.636, 0.7734], ["Si", 0.2498, 0.0191, 0.9416], ["Si", 0.1907, 0.6904, 0.7958], ["O", 0.3352, 0.2019, 0.626], ["Si", 0.3247, 0.969, 0.7424], ["O", 0.3754, 0.8699, 0.9014], ["Si", 0.1666, 0.5018, 0.9509], ["O", 0.5777, 0.4915, 0.8112], ["O", 0.418, 0.504, 0.6963], ["O", 0.76, 0.1513, 0.7624], ["La", 0.6797, 0.2833, 0.7465], ["N", 0.2109, 0.2845, 0.6646], ["La", 0.9788, 0.9265, 0.8851], ["O", 0.6959, 0.1872, 0.6669], ["O", 0.966, 0.3143, 0.8325], ["O", 0.2264, 0.3075, 0.9052], ["La", 0.9276, 0.9118, 0.8103], ["O", 0.9176, 0.6746, 0.8927], ["O", 0.0113, 0.0965, 0.8474], ["La", 0.4748, 0.772, 0.9229], ["La", 0.8592, 0.5183, 0.9286], ["La", 0.4641, 0.5456, 0.8446], ["N", 0.2073, 0.0312, 0.6721], ["Si", 0.6488, 0.888, 0.6924], ["O", 0.5205, 0.5278, 0.964], ["Si", 0.8288, 0.9853, 0.949], ["O", 0.6862, 0.8021, 0.9599], ["O", 0.792, 0.4622, 0.7908], ["N", 0.2113, 0.4642, 0.8606], ["O", 0.1417, 0.0158, 0.7933], ["O", 0.7692, 0.0342, 0.8288], ["La", 0.913, 0.8126, 0.7316], ["Si", 0.0788, 0.4695, 0.8456], ["Si", 0.3519, 0.3454, 0.6867], ["O", 0.2039, 0.8805, 0.9605], ["O", 0.9695, 0.3061, 0.6705], ["Si", 0.4952, 0.3418, 0.6369], ["O", 0.7917, 0.5496, 0.8436], ["Si", 0.6591, 0.1371, 0.9499], ["N", 0.8058, 0.9629, 0.9146], ["O", 0.8289, 0.6302, 0.6263], ["O", 0.4765, 0.3325, 0.6707], ["Si", 0.2678, 0.0757, 0.7065], ["O", 0.0524, 0.0623, 0.6278], ["N", 0.6872, 0.3025, 0.9564], ["O", 0.8948, 0.7387, 0.7782], ["O", 0.3028, 0.1601, 0.9614], ["O", 0.6232, 0.9256, 0.8753], ["N", 0.7916, 0.1067, 0.9619], ["O", 0.4619, 0.3273, 0.8661], ["O", 0.822, 0.1493, 0.6241], ["Si", 0.7337, 0.0018, 0.7527], ["O", 0.2447, 0.7908, 0.6667], ["Si", 0.278, 0.0094, 0.8006], ["O", 0.3571, 0.1121, 0.8266], ["Si", 0.4929, 0.658, 0.7082], ["O", 0.6703, 0.752, 0.7039], ["O", 0.1683, 0.3673, 0.9627], ["Si", 0.6729, 0.6423, 0.9514], ["O", 0.9967, 0.749, 0.6683], ["O", 0.7665, 0.8178, 0.8517], ["O", 0.706, 0.9975, 0.7178], ["O", 0.4944, 0.1066, 0.8698], ["O", 0.8403, 0.5627, 0.7398], ["La", 0.4308, 0.3456, 0.9196], ["Si", 0.9232, 0.6074, 0.6485], ["O", 0.5425, 0.0019, 0.627], ["Si", 0.6875, 0.075, 0.644], ["O", 0.848, 0.4658, 0.6661], ["Si", 0.4704, 0.0368, 0.9002], ["O", 0.8491, 0.9544, 0.758], ["O", 0.2998, 0.2354, 0.7124], ["O", 0.3973, 0.0985, 0.9213], ["O", 0.4204, 0.088, 0.7176], ["O", 0.7044, 0.9553, 0.6623], ["O", 0.0556, 0.598, 0.6313], ["O", 0.8129, 0.648, 0.9644], ["N", 0.6358, 0.0922, 0.9146], ["O", 0.6673, 0.5819, 0.9206], ["Si", 0.1886, 0.1371, 0.6472], ["O", 0.5856, 0.8834, 0.767], ["Si", 0.7402, 0.0472, 0.8963], ["Si", 0.9087, 0.1604, 0.8459], ["O", 0.5283, 0.7659, 0.8304], ["O", 0.1243, 0.3803, 0.6225], ["O", 0.1338, 0.5766, 0.8197]]}, "structure_after_r2scan": {"lattice_angstrom": [[9.567, 5.524, 0.0], [-9.567, 5.524, 0.0], [0.0, 0.0, 47.683]], "sites_fractional": [["Ga", 0.0071, 0.5055, 0.5888], ["Ga", 0.1686, 0.8375, 0.5883], ["Ga", 0.0079, 0.0056, 0.5905], ["Ga", 0.1636, 0.3363, 0.5882], ["Ga", 0.3354, 0.6689, 0.5873], ["Ga", 0.3341, 0.1685, 0.586], ["Ga", 0.4973, 0.4984, 0.5881], ["Ga", 0.6705, 0.8367, 0.5822], ["Ga", 0.5053, 0.0035, 0.5902], ["Ga", 0.6635, 0.332, 0.5877], ["Ga", 0.8358, 0.6635, 0.5895], ["Ga", 0.833, 0.1676, 0.588], ["N", 0.1685, 0.671, 0.5746], ["N", 0.3383, 0.0025, 0.5753], ["N", 0.168, 0.1713, 0.5746], ["N", 0.333, 0.5011, 0.5747], ["N", 0.5028, 0.8358, 0.5745], ["N", 0.4993, 0.3349, 0.5731], ["N", 0.6687, 0.6666, 0.576], ["N", 0.8406, 0.0015, 0.5749], ["N", 0.6669, 0.1678, 0.5744], ["N", 0.836, 0.4977, 0.5754], ["N", 0.9986, 0.8348, 0.5758], ["N", 0.9967, 0.336, 0.5743], ["Ga", 0.1662, 0.6671, 0.5338], ["Ga", 0.3346, 0.0003, 0.5342], ["Ga", 0.1666, 0.1675, 0.5339], ["Ga", 0.333, 0.4996, 0.534], ["Ga", 0.499, 0.8341, 0.5334], ["Ga", 0.5, 0.3333, 0.5332], ["Ga", 0.6671, 0.665, 0.5338], ["Ga", 0.8365, 0.0019, 0.5336], ["Ga", 0.6664, 0.1668, 0.5341], ["Ga", 0.8339, 0.4989, 0.5343], ["Ga", 0.9995, 0.8339, 0.5347], ["Ga", 0.9993, 0.3341, 0.5338], ["N", 0.0, 0.5, 0.5205], ["N", 0.1667, 0.8333, 0.5205], ["N", 0.0, 0.0, 0.5205], ["N", 0.1667, 0.3333, 0.5205], ["N", 0.3333, 0.6667, 0.5205], ["N", 0.3333, 0.1667, 0.5205], ["N", 0.5, 0.5, 0.5205], ["N", 0.6667, 0.8333, 0.5205], ["N", 0.5, 0.0, 0.5205], ["N", 0.6667, 0.3333, 0.5205], ["N", 0.8333, 0.6667, 0.5205], ["N", 0.8333, 0.1667, 0.5205], ["Ga", 0.0, 0.5, 0.4795], ["Ga", 0.1667, 0.8333, 0.4795], ["Ga", 0.0, 0.0, 0.4795], ["Ga", 0.1667, 0.3333, 0.4795], ["Ga", 0.3333, 0.6667, 0.4795], ["Ga", 0.3333, 0.1667, 0.4795], ["Ga", 0.5, 0.5, 0.4795], ["Ga", 0.6667, 0.8333, 0.4795], ["Ga", 0.5, 0.0, 0.4795], ["Ga", 0.6667, 0.3333, 0.4795], ["Ga", 0.8333, 0.6667, 0.4795], ["Ga", 0.8333, 0.1667, 0.4795], ["N", 0.1667, 0.6667, 0.4661], ["N", 0.3333, 1.0, 0.4661], ["N", 0.1667, 0.1667, 0.4661], ["N", 0.3333, 0.5, 0.4661], ["N", 0.5, 0.8333, 0.4661], ["N", 0.5, 0.3333, 0.4661], ["N", 0.6667, 0.6667, 0.4661], ["N", 0.8333, 1.0, 0.4661], ["N", 0.6667, 0.1667, 0.4661], ["N", 0.8333, 0.5, 0.4661], ["N", 0.0, 0.8333, 0.4661], ["N", 1.0, 0.3333, 0.4661], ["Ga", 0.1667, 0.6667, 0.425], ["Ga", 0.3333, 1.0, 0.425], ["Ga", 0.1667, 0.1667, 0.425], ["Ga", 0.3333, 0.5, 0.425], ["Ga", 0.5, 0.8333, 0.425], ["Ga", 0.5, 0.3333, 0.425], ["Ga", 0.6667, 0.6667, 0.425], ["Ga", 0.8333, 1.0, 0.425], ["Ga", 0.6667, 0.1667, 0.425], ["Ga", 0.8333, 0.5, 0.425], ["Ga", 0.0, 0.8333, 0.425], ["Ga", 1.0, 0.3333, 0.425], ["N", 0.0, 0.5, 0.4116], ["N", 0.1667, 0.8333, 0.4116], ["N", 0.0, 0.0, 0.4116], ["N", 0.1667, 0.3333, 0.4116], ["N", 0.3333, 0.6667, 0.4116], ["N", 0.3333, 0.1667, 0.4116], ["N", 0.5, 0.5, 0.4116], ["N", 0.6667, 0.8333, 0.4116], ["N", 0.5, 0.0, 0.4116], ["N", 0.6667, 0.3333, 0.4116], ["N", 0.8333, 0.6667, 0.4116], ["N", 0.8333, 0.1667, 0.4116], ["Ga", 0.0, 0.5, 0.3705], ["Ga", 0.1667, 0.8333, 0.3705], ["Ga", 0.0, 0.0, 0.3705], ["Ga", 0.1667, 0.3333, 0.3705], ["Ga", 0.3333, 0.6667, 0.3705], ["Ga", 0.3333, 0.1667, 0.3705], ["Ga", 0.5, 0.5, 0.3705], ["Ga", 0.6667, 0.8333, 0.3705], ["Ga", 0.5, 0.0, 0.3705], ["Ga", 0.6667, 0.3333, 0.3705], ["Ga", 0.8333, 0.6667, 0.3705], ["Ga", 0.8333, 0.1667, 0.3705], ["N", 0.1667, 0.6667, 0.3571], ["N", 0.3333, 1.0, 0.3571], ["N", 0.1667, 0.1667, 0.3571], ["N", 0.3333, 0.5, 0.3571], ["N", 0.5, 0.8333, 0.3571], ["N", 0.5, 0.3333, 0.3571], ["N", 0.6667, 0.6667, 0.3571], ["N", 0.8333, 1.0, 0.3571], ["N", 0.6667, 0.1667, 0.3571], ["N", 0.8333, 0.5, 0.3571], ["N", 0.0, 0.8333, 0.3571], ["N", 1.0, 0.3333, 0.3571], ["H", 0.3333, 1.0, 0.3357], ["H", 0.1667, 0.1667, 0.3357], ["H", 0.3333, 0.5, 0.3357], ["H", 0.5, 0.8333, 0.3357], ["H", 0.6667, 0.6667, 0.3357], ["H", 0.6667, 0.1667, 0.3357], ["H", 0.8333, 0.5, 0.3357], ["H", 0.0, 0.8333, 0.3357], ["H", 1.0, 0.3333, 0.3357], ["Ga", 0.9994, 0.4987, 0.0008], ["Ga", 0.1728, 0.8397, 0.9983], ["Ga", 0.9972, 0.9988, 0.0004], ["Ga", 0.1639, 0.3326, 0.0002], ["Ga", 0.3321, 0.6646, 0.0003], ["Ga", 0.3306, 0.1657, 0.9995], ["Ga", 0.4975, 0.4975, 0.0024], ["Ga", 0.6669, 0.8293, 0.0023], ["Ga", 0.5002, 0.0011, 0.0011], ["Ga", 0.6693, 0.3279, 0.9955], ["Ga", 0.8357, 0.6655, 0.0028], ["Ga", 0.8288, 0.1598, 0.9999], ["N", 0.1673, 0.6697, 0.013], ["N", 0.3347, 0.0026, 0.014], ["N", 0.1639, 0.1666, 0.0133], ["N", 0.3317, 0.499, 0.0143], ["N", 0.4993, 0.8301, 0.0128], ["N", 0.5018, 0.3308, 0.0121], ["N", 0.6672, 0.6646, 0.015], ["N", 0.8306, 0.9952, 0.015], ["N", 0.6669, 0.1665, 0.0143], ["N", 0.8323, 0.4961, 0.0131], ["N", 0.0035, 0.8341, 0.013], ["N", 0.9955, 0.3298, 0.0135], ["Ga", 0.1667, 0.6678, 0.054], ["Ga", 0.3334, 0.0005, 0.0544], ["Ga", 0.1665, 0.167, 0.0542], ["Ga", 0.3327, 0.4998, 0.0548], ["Ga", 0.4998, 0.8332, 0.0544], ["Ga", 0.501, 0.3319, 0.0535], ["Ga", 0.6668, 0.6666, 0.0554], ["Ga", 0.8333, 0.0001, 0.055], ["Ga", 0.6671, 0.1676, 0.0542], ["Ga", 0.8323, 0.4978, 0.0541], ["Ga", 0.0014, 0.8341, 0.0541], ["Ga", 0.9989, 0.3324, 0.0542], ["N", 0.0, 0.5, 0.0679], ["N", 0.1667, 0.8333, 0.0679], ["N", 0.0, 0.0, 0.0679], ["N", 0.1667, 0.3333, 0.0679], ["N", 0.3333, 0.6667, 0.0679], ["N", 0.3333, 0.1667, 0.0679], ["N", 0.5, 0.5, 0.0679], ["N", 0.6667, 0.8333, 0.0679], ["N", 0.5, 0.0, 0.0679], ["N", 0.6667, 0.3333, 0.0679], ["N", 0.8333, 0.6667, 0.0679], ["N", 0.8333, 0.1667, 0.0679], ["Ga", 0.0, 0.5, 0.1089], ["Ga", 0.1667, 0.8333, 0.1089], ["Ga", 0.0, 0.0, 0.1089], ["Ga", 0.1667, 0.3333, 0.1089], ["Ga", 0.3333, 0.6667, 0.1089], ["Ga", 0.3333, 0.1667, 0.1089], ["Ga", 0.5, 0.5, 0.1089], ["Ga", 0.6667, 0.8333, 0.1089], ["Ga", 0.5, 0.0, 0.1089], ["Ga", 0.6667, 0.3333, 0.1089], ["Ga", 0.8333, 0.6667, 0.1089], ["Ga", 0.8333, 0.1667, 0.1089], ["N", 0.1667, 0.6667, 0.1224], ["N", 0.3333, 1.0, 0.1224], ["N", 0.1667, 0.1667, 0.1224], ["N", 0.3333, 0.5, 0.1224], ["N", 0.5, 0.8333, 0.1224], ["N", 0.5, 0.3333, 0.1224], ["N", 0.6667, 0.6667, 0.1224], ["N", 0.8333, 1.0, 0.1224], ["N", 0.6667, 0.1667, 0.1224], ["N", 0.8333, 0.5, 0.1224], ["N", 0.0, 0.8333, 0.1224], ["N", 1.0, 0.3333, 0.1224], ["Ga", 0.1667, 0.6667, 0.1634], ["Ga", 0.3333, 1.0, 0.1634], ["Ga", 0.1667, 0.1667, 0.1634], ["Ga", 0.3333, 0.5, 0.1634], ["Ga", 0.5, 0.8333, 0.1634], ["Ga", 0.5, 0.3333, 0.1634], ["Ga", 0.6667, 0.6667, 0.1634], ["Ga", 0.8333, 1.0, 0.1634], ["Ga", 0.6667, 0.1667, 0.1634], ["Ga", 0.8333, 0.5, 0.1634], ["Ga", 0.0, 0.8333, 0.1634], ["Ga", 1.0, 0.3333, 0.1634], ["N", 0.0, 0.5, 0.1768], ["N", 0.1667, 0.8333, 0.1768], ["N", 0.0, 0.0, 0.1768], ["N", 0.1667, 0.3333, 0.1768], ["N", 0.3333, 0.6667, 0.1768], ["N", 0.3333, 0.1667, 0.1768], ["N", 0.5, 0.5, 0.1768], ["N", 0.6667, 0.8333, 0.1768], ["N", 0.5, 0.0, 0.1768], ["N", 0.6667, 0.3333, 0.1768], ["N", 0.8333, 0.6667, 0.1768], ["N", 0.8333, 0.1667, 0.1768], ["Ga", 0.0, 0.5, 0.2179], ["Ga", 0.1667, 0.8333, 0.2179], ["Ga", 0.0, 0.0, 0.2179], ["Ga", 0.1667, 0.3333, 0.2179], ["Ga", 0.3333, 0.6667, 0.2179], ["Ga", 0.3333, 0.1667, 0.2179], ["Ga", 0.5, 0.5, 0.2179], ["Ga", 0.6667, 0.8333, 0.2179], ["Ga", 0.5, 0.0, 0.2179], ["Ga", 0.6667, 0.3333, 0.2179], ["Ga", 0.8333, 0.6667, 0.2179], ["Ga", 0.8333, 0.1667, 0.2179], ["N", 0.1667, 0.6667, 0.2313], ["N", 0.3333, 1.0, 0.2313], ["N", 0.1667, 0.1667, 0.2313], ["N", 0.3333, 0.5, 0.2313], ["N", 0.5, 0.8333, 0.2313], ["N", 0.5, 0.3333, 0.2313], ["N", 0.6667, 0.6667, 0.2313], ["N", 0.8333, 1.0, 0.2313], ["N", 0.6667, 0.1667, 0.2313], ["N", 0.8333, 0.5, 0.2313], ["N", 0.0, 0.8333, 0.2313], ["N", 1.0, 0.3333, 0.2313], ["H", 0.3333, 1.0, 0.2527], ["H", 0.1667, 0.1667, 0.2527], ["H", 0.3333, 0.5, 0.2527], ["H", 0.5, 0.8333, 0.2527], ["H", 0.6667, 0.6667, 0.2527], ["H", 0.6667, 0.1667, 0.2527], ["H", 0.8333, 0.5, 0.2527], ["H", 0.0, 0.8333, 0.2527], ["H", 1.0, 0.3333, 0.2527], ["Si", 0.9277, 0.6451, 0.8604], ["Si", 0.4177, 0.7457, 0.761], ["Si", 0.6578, 0.8749, 0.8456], ["O", 0.1323, 0.9908, 0.9184], ["O", 0.9558, 0.9856, 0.9631], ["Si", 0.1587, 0.8534, 0.6581], ["Si", 0.4702, 0.2046, 0.8483], ["O", 0.619, 0.2872, 0.8315], ["Si", 0.8899, 0.5837, 0.7723], ["O", 0.1612, 0.5117, 0.9168], ["O", 0.4918, 0.4697, 0.6257], ["O", 0.8512, 0.1653, 0.8768], ["O", 0.3091, 0.6592, 0.7856], ["N", 0.1647, 0.9249, 0.7286], ["Si", 0.683, 0.4451, 0.8194], ["O", 0.0282, 0.5168, 0.9614], ["O", 0.4283, 0.6285, 0.7418], ["O", 0.3322, 0.6752, 0.6248], ["O", 0.8097, 0.3072, 0.7127], ["O", 0.379, 0.0466, 0.771], ["O", 0.512, 0.0088, 0.9631], ["Si", 0.2264, 0.4443, 0.8938], ["O", 0.2411, 0.8412, 0.8042], ["O", 0.3459, 0.8202, 0.7436], ["O", 0.4577, 0.7535, 0.6927], ["O", 0.0136, 0.7966, 0.8456], ["O", 0.6117, 0.3076, 0.6246], ["O", 0.4009, 0.5513, 0.8959], ["O", 0.3111, 0.6472, 0.961], ["O", 0.1694, 0.8752, 0.6249], ["O", 0.9761, 0.5257, 0.8664], ["Si", 0.1146, 0.3495, 0.657], ["Si", 0.2175, 0.6391, 0.6481], ["O", 0.1964, 0.5124, 0.6679], ["Si", 0.8306, 0.3073, 0.6801], ["O", 0.0526, 0.621, 0.7734], ["Si", 0.2459, 0.0188, 0.9417], ["Si", 0.1791, 0.6792, 0.7964], ["O", 0.3344, 0.193, 0.6261], ["Si", 0.3199, 0.951, 0.7424], ["O", 0.3697, 0.8663, 0.9029], ["Si", 0.1651, 0.5064, 0.9508], ["O", 0.5619, 0.476, 0.8105], ["O", 0.4093, 0.4836, 0.6982], ["O", 0.7435, 0.1293, 0.7638], ["La", 0.6727, 0.2688, 0.7479], ["N", 0.2056, 0.2658, 0.6657], ["La", 0.9792, 0.9359, 0.8844], ["O", 0.691, 0.1776, 0.6664], ["O", 0.9429, 0.3108, 0.8319], ["O", 0.209, 0.3007, 0.906], ["La", 0.9225, 0.9076, 0.8098], ["O", 0.9061, 0.6798, 0.8926], ["O", 0.0051, 0.101, 0.8438], ["La", 0.4745, 0.7639, 0.9202], ["La", 0.8567, 0.5167, 0.9271], ["La", 0.4276, 0.5222, 0.8408], ["N", 0.2087, 0.0159, 0.6717], ["Si", 0.6266, 0.8671, 0.6937], ["O", 0.5161, 0.5255, 0.9641], ["Si", 0.8233, 0.9824, 0.9489], ["O", 0.6816, 0.7994, 0.9602], ["O", 0.7817, 0.4506, 0.792], ["N", 0.1861, 0.4522, 0.8609], ["O", 0.1372, 0.007, 0.792], ["O", 0.7525, 0.0276, 0.8286], ["La", 0.9068, 0.7969, 0.7323], ["Si", 0.0549, 0.4619, 0.8466], ["Si", 0.3474, 0.3275, 0.6876], ["O", 0.2007, 0.8815, 0.9608], ["O", 0.9619, 0.2857, 0.6711], ["Si", 0.4931, 0.3337, 0.6373], ["O", 0.7831, 0.557, 0.8425], ["Si", 0.657, 0.1384, 0.9496], ["N", 0.7971, 0.9574, 0.9147], ["O", 0.8288, 0.6174, 0.6263], ["O", 0.4746, 0.3221, 0.6709], ["Si", 0.2665, 0.0563, 0.7063], ["O", 0.052, 0.0471, 0.628], ["N", 0.6905, 0.3057, 0.9564], ["O", 0.8879, 0.726, 0.7788], ["O", 0.297, 0.1598, 0.9614], ["O", 0.615, 0.9197, 0.8755], ["N", 0.787, 0.1045, 0.9619], ["O", 0.4408, 0.3146, 0.8654], ["O", 0.8074, 0.1197, 0.6242], ["Si", 0.717, 0.9806, 0.7535], ["O", 0.2436, 0.7734, 0.6663], ["Si", 0.2741, 0.0017, 0.7994], ["O", 0.3553, 0.1057, 0.825], ["Si", 0.4787, 0.6375, 0.7101], ["O", 0.655, 0.7353, 0.7051], ["O", 0.1644, 0.371, 0.963], ["Si", 0.6675, 0.6393, 0.9511], ["O", 0.998, 0.7347, 0.6679], ["O", 0.7699, 0.8252, 0.8519], ["O", 0.6798, 0.976, 0.7191], ["O", 0.4799, 0.0976, 0.8701], ["O", 0.8283, 0.5462, 0.7408], ["La", 0.4184, 0.3424, 0.9182], ["Si", 0.9224, 0.593, 0.6485], ["O", 0.5295, 0.9933, 0.6274], ["Si", 0.6745, 0.0585, 0.6448], ["O", 0.8488, 0.4532, 0.6665], ["Si", 0.464, 0.0331, 0.9008], ["O", 0.8372, 0.9386, 0.7572], ["O", 0.3001, 0.2161, 0.7128], ["O", 0.3936, 0.0981, 0.9217], ["O", 0.4171, 0.0643, 0.7169], ["O", 0.6814, 0.9355, 0.6635], ["O", 0.0536, 0.5817, 0.6309], ["O", 0.807, 0.6439, 0.9641], ["N", 0.6318, 0.092, 0.9142], ["O", 0.6566, 0.5804, 0.9202], ["Si", 0.1875, 0.1222, 0.6475], ["O", 0.5752, 0.8589, 0.7692], ["Si", 0.734, 0.043, 0.8961], ["Si", 0.895, 0.1563, 0.8442], ["O", 0.5204, 0.7529, 0.8317], ["O", 0.1141, 0.3548, 0.6233], ["O", 0.1139, 0.5776, 0.8222]]}, "definitions": "The barrier for holes is the channel's valence edge less the insulator's, and that for electrons is the insulator's conduction edge less the channel's. By our own rule, the glass's valence edge passes over one filled level for every 20 anions, which in oxides usually puts it 0.2 to 0.7 eV under the highest, and with nitrogen can put it further. Its conduction edge passes over up to as many empty levels that are spread over fewer than ten atoms.", "run_times": ["r²SCAN and HSE06 on the channel's crystal (4 atoms): 11 s on 16 vCPUs (Intel Xeon).", "melt, quench and vibrations of the glass with PET-MAD, 6 runs (112 atoms): 2,209 to 2,926 s each on 4 vCPUs (AMD EPYC).", "r²SCAN relaxation of the glass in the DFT code, 6 runs (112 atoms): 128 to 378 s each on 16 vCPUs (AMD EPYC, Intel Xeon).", "levels of the glass in the DFT code, once with HSE06 and twice with dielectric-dependent PBE0, 6 runs (112 atoms): 214 to 426 s each on 16 vCPUs (AMD EPYC).", "melt and quench of the insulator on the channel with PET-MAD, 10 runs (289 atoms): 1,390 to 3,757 s each on 16 vCPUs (AMD EPYC).", "r²SCAN relaxation of the stack in the DFT code, 10 runs (379 atoms): 383 to 1,233 s each on 16 vCPUs (AMD EPYC, Intel Xeon)."]}